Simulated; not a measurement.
{"formula": "LaNdN2", "space_group": "R-3m", "property": "refractive index and optical absorption", "method": {"name": "r²SCAN by independent particles, moved to HSE06's gap, without excitons, local fields, phonons or spin–orbit coupling", "program": "our DFT code", "known_error": "We have no test with 4f electrons held in the core, and in our tests on 54 other crystals with direct gaps over 1.2 eV, it missed the refractive index measured below the gap by 3% on average."}, "notes": ["The onsets share the error of HSE06's gap. In our tests on six semiconductors with 4f electrons in the core, HSE06's gap was narrower than the measured one, mostly an edge of absorption, by 0.35 eV on average and by up to 0.6.", "Coordinates of k are in the reciprocal axes of the conventional cell.", "The remaining notes are on the crystal's structure and ground state.", "Nd is calculated as trivalent, with its 4f electrons held in the core, so their moment and levels are left out. Its PAW file is pslibrary's, regenerated with an added f projector that was set by agreement with VASP."], "caution": "The crystal's structure or ground state is in some doubt; see the notes after the results.", "values": {"refractive_index_at_long_wavelengths": 3.48, "electronic_permittivity": 12.1, "refractive_index_at_589_nm": 2.65, "refractive_index_at_589_nm_by_polarisation": {"across c": 2.65, "along c": 2.66}, "birefringence_at_long_wavelengths": 0.029, "birefringence_at_589_nm": 0.004, "abbe_number": null, "onset_of_direct_absorption_at_1_per_μm_eV": 0.77, "onset_above_band_gap_eV": 0.0, "onset_of_direct_absorption_at_10_per_μm_eV": 0.87, "direct_absorption_at_589_nm_per_μm": 21, "efficiency_of_an_ideal_solar_cell_0.5_μm_thick_by_direct_absorption_percent": 25.4}, "structure": {"cell": {"a": 3.696, "c": 18.141}, "sites": [["La", "3a", 0, 0, 0], ["Nd", "3b", 0, 0, 0.5], ["N", "6c", 0, 0, 0.2485]], "relaxed_in": "r²SCAN", "starting_structure": "a calculated one from the Materials Project"}, "ground_state": {"method": "r²SCAN", "program": "our DFT code", "energy_above_hull_meV_per_atom": 10, "magnetic_order_without_4f_moments": "none"}, "notes_on_the_results": {"notes": ["Every transition is moved up by 0.45 eV, which makes the least direct gap 0.77 eV, as in HSE06. That is also its band gap.", "The transition across r²SCAN's least direct gap, at the zone-boundary point k = (0, 0.5, 1), is allowed: its Kane energy 2|p|²/m is 1.75 eV, as a mean over polarisations (1.8 across c and 1.7 along c). That is summed over the 2 transitions within about 0.03 eV of the lowest.", "Up to 8 eV, the mean ε₂, smoothed by 0.1 eV, has peaks of 9.0 at 1.0 eV and 7.5 at 6.4 eV.", "Light of 589 nm lies above the direct gap, so the index there is the real part of a complex one, which we haven't tested and which can change fast with the wavelength. The mean index doesn't rise from 656 nm to 486, where it is 2.73 and 2.56, so it has no Abbe number.", "Sunlight (AM1.5G) offers 56.3 mA/cm² above the band gap of 0.77 eV, of which a film 500 nm thick on a mirror, with no reflection at its front, absorbs 56.2. With only the radiative loss of a perfect absorber with that gap, a film's efficiency would be 25.4%. That is as uncertain as the absorption near the edge.", "The shift exceeds the gap that it corrects, so the strength of the absorption near the edge is uncertain. The 4f electrons of Nd are held in the core, so every transition from or to them is missing, and the real crystal can absorb light below these onsets. r²SCAN misplaces the f levels of La, so the transitions from or to them are unreliable.", "The remaining notes are on the crystal's structure and ground state.", "In r²SCAN, a gap as narrow as this crystal's is often half the real one, or less."]}, "run_times": {"this_property": ["Our DFT code, HSE06 single point (4 atoms, 256 k-points): 32 s on 16 vCPUs (Intel Xeon).", "Our DFT code, r²SCAN single point with independent-particle optics (4 atoms, 500 k-points, 48 bands, k·p interpolation between the k-points): 34 s on 4 vCPUs (Intel Xeon).", "Our DFT code, r²SCAN single point with independent-particle optics (4 atoms, 500 k-points, 1 k-point for the optics, 23 empty bands): 11 s on 4 vCPUs (Intel Xeon).", "Together these used 12 vCPU-minutes."]}}